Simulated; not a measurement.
{"formula": "K4B10O15(OH)4", "space_group": "C2/c", "property": "surface energy and band edges", "of": {"face": "(1 1 -1)", "termination": "K, with half a plane of K2H2 at 0.10 Å and O at 0.46 Å beneath it as cut"}, "method": {"name": "r²SCAN on a slab, with HSE06 for the band edges that are marked so", "program": "dft", "known_error": "In our tests on ten faces, ionisation energies were on average 0.4 eV off in HSE06 and 0.8 in r²SCAN, and up to 1.1 and 1.7 too low (MgO), and seven faces' affinities 0.3 and 0.4 eV off on average, and up to 0.9 and 1.2; the surface energy is untested."}, "notes": ["The band edges are the crystal's own, and leave out the face's states in the gap.", "The cut isn't flat, but goes round some atoms.", "The cut breaks 20.1 K–O (2.74 to 3.49 Å) and 1.4 B–O (1.46 Å) bonds per nm², besides 1.4 H···O (1.81 Å) hydrogen bonds, for the two new faces together.", "The slab is bare and stoichiometric. A learned potential (PET-OMat) chose its cut and starting positions, from which r²SCAN relaxed it, with its middle held. A reconstruction may have been missed.", "The remaining notes are on the crystal's structure and ground state.", "The gap in r²SCAN is typically 20 to 30% too narrow, by our tests."], "caution": "Some of these results are doubtful; see the notes after them.", "values": {"surface_energy_J_per_m2": 0.47, "ionisation_energy_eV": 5.8, "electron_affinity_eV": -0.04, "ionisation_energy_hse06_eV": 6.65, "electron_affinity_hse06_eV": -0.36, "filled_surface_states_above_valence_top_eV": 0.98, "tensile_surface_stress_averaged_over_directions_N_per_m": 0.2, "outer_atoms_move_out_from_slab_middle_A": {"K": -0.51}}, "structure": {"cell": {"a": 18.021, "b": 6.852, "c": 13.239, "beta": 95.19}, "sites": [["K", "8f", 0.0611, 0.1333, 0.4326], ["K", "8f", 0.2162, 0.3907, 0.347], ["H", "8f", 0.0625, 0.3428, 0.2239], ["H", "8f", 0.1684, 0.0912, 0.8451], ["B", "8f", 0.036, 0.34, 0.83], ["B", "8f", 0.0828, 0.1569, 0.6879], ["B", "8f", 0.109, 0.3909, 0.9977], ["B", "8f", 0.1303, 0.1645, 0.1453], ["B", "8f", 0.2259, 0.4038, 0.0993], ["O", "4e", 0, 0.5392, 0.25], ["O", "8f", 0.019, 0.2063, 0.6299], ["O", "8f", 0.0731, 0.4598, 0.9104], ["O", "8f", 0.0887, 0.2327, 0.0495], ["O", "8f", 0.0939, 0.2267, 0.233], ["O", "8f", 0.0957, 0.2191, 0.7866], ["O", "8f", 0.136, 0.0474, 0.6455], ["O", "8f", 0.1739, 0.4949, 0.0317], ["O", "8f", 0.2049, 0.0123, 0.8883], ["O", "8f", 0.2089, 0.2414, 0.1503]], "relaxed_in": "r²SCAN", "starting_structure": "a measured one from the Crystallography Open Database", "slab": {"atoms": 222, "thickness_A": 17.5, "surface_cell": {"a": 9.64, "b": 14.91, "gamma": 103.8}}}, "ground_state": {"method": "r²SCAN", "program": "dft", "energy_above_hull_meV_per_atom": 0, "magnetic_order": "none"}, "notes_on_the_results": {"notes": ["Relaxing moves K atoms by up to 1.1 Å, so the values are of a face that has rearranged, and may no longer end as it was cut.", "The slab's lowest empty level lies 0.6 eV below the crystal's conduction band. It isn't counted as a state of the face, since it is bound by under 0.7 eV, if at all, and so probably spreads into the vacuum."]}, "run_times": {"this_property": ["The learned potential PET-OMat, first guess at the structure, which DFT may not use (74 atoms): 40 s on 4 vCPUs (AMD EPYC).", "The learned potential PET-OMat, screening and relaxations of candidate slabs, 6 runs: from 10 s (at most 128 atoms) to 19 min (at most 200 atoms, 7 faces) on 16 vCPUs, summing to 38 min.", "r²SCAN relaxation in a fixed cell, 6 runs (cell with vacuum): from 59 s (148 atoms, 4 k-points, 10 steps) to 2.1 min (148 atoms, 6 k-points, 10 steps) on 16 vCPUs, summing to 8.6 min.", "r²SCAN single point, 12 runs: from 8 s (74 atoms, 18 k-points) to 1.8 min (148 atoms, 6 k-points, cell with vacuum) on 16 vCPUs, summing to 7.2 min.", "r²SCAN single point with band energies, 5 runs: from 5 s (74 atoms, 9 k-points, bands at 1 k-point) to 2.0 min (222 atoms, 6 k-points, bands at 14 k-points, cell with vacuum) on 16 vCPUs, summing to 5.6 min.", "HSE06 single point with band energies (74 atoms, 9 k-points, bands at 1 k-point): 15 s on 32 vCPUs (AMD EPYC).", "HSE06 single point, 3 runs (148 atoms, 2 k-points, cell with vacuum): 76 s to 2.2 min each on 16 vCPUs, summing to 5.1 min.", "Together these used 17 vCPU-hours.", "These runs were for 3 cuts of its faces together."]}}